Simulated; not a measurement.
{"formula": "Ca8Sn2Bi", "space_group": "C2/m", "property": "Bader charges", "method": {"name": "r²SCAN, with Bader's analysis of the density", "program": "our DFT code", "known_error": "In our tests on over 100 crystals, our DFT code's and VASP's mean charges of an element differed by 0.01 e in the median, and by about 0.3 e at most, in perchlorates, where our DFT code's match a calculation with all the electrons."}, "notes": ["Sites are numbered by element in the order of the structure's list, and are given only where an element's atoms differ by 0.05 e or more.", "A Bader charge is not an oxidation state: in a salt it's usually smaller, and in an alloy it also counts how the atoms share the space.", "Our own script averages the atoms' charges, and gives any maximum of the density on a bond between two like atoms of a non-metal or metalloid to those atoms.", "Electrons between the atoms, as in an electride, count as an atom's unless the density has a maximum there.", "The values leave out spin–orbit coupling."], "caution": "The crystal's structure or ground state is in some doubt; see the notes after the results.", "structure": {"cell": {"a": 20.944, "b": 5.1, "c": 7.362, "beta": 102.99}, "sites": [["Ca", "4i", 0.0958, 0, 0.452], ["Ca", "4i", 0.1629, 0, 0.989], ["Ca", "4i", 0.2767, 0, 0.6725], ["Ca", "4i", 0.4653, 0, 0.2194], ["Sn", "4i", 0.3172, 0, 0.2687], ["Bi", "2a", 0, 0, 0]], "relaxed_in": "r²SCAN", "starting_structure": "a calculated one from the Alexandria database"}, "values": {"mean_charges_e": {"Ca": 1.02, "Sn": -2.85, "Bi": -2.44}, "charges_of_unlike_sites_e": {"Ca1": 0.8, "Ca2": 1.22, "Ca3": 1.1, "Ca4": 0.95}, "mean_basin_volumes_Å3": {"Ca": 23.4, "Sn": 64.7, "Bi": 66.5}}, "ground_state": {"method": "r²SCAN", "program": "our DFT code", "energy_above_hull_meV_per_atom": 98, "magnetic_order": "antiferromagnetic"}, "notes_on_the_results": {"notes": ["The remaining notes are on the crystal's structure and ground state.", "Only some starts reach its moments, and DFT often gives such a metal moments that the real one lacks, so this one's may not be real."]}, "run_times": {"this_property": ["Our DFT code, r²SCAN single point with Bader charges (22 atoms, 144 k-points, spin-polarised): 3.0 min on 16 vCPUs (Intel Xeon)."]}}